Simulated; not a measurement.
{"fragment": "N2", "formula": "N2", "face": "NiAl(110)", "about": "Part of a network of reactions for the thermal atomic layer deposition of NiAl on itself. The slab was cut from the crystal at rev-vdW-DF2's lattice (a = 2.881 Å), and is 6.2 Å thick, with its lowest 50% of atoms held and Al and Ni outermost. In rev-vdW-DF2 it had the lowest surface energy of 8 endings of 5 low-index faces that aren't polar, each in its smallest cell, at chemical potentials midway between those of the film's equilibria with its two neighbouring solids. In rev-vdW-DF2's tests of this slab with Cl, CO and an adatom, a finer k-mesh than the energies' moved an energy of adsorption by up to 0.02 eV (1.2%), a wider cell (where the site was the same) by 0.01 eV (1.1%), and more held layers by 0.04 eV (2.9%), where the percentages are of those energies' mean size.", "method": "Plane-wave PAW DFT. rev-vdW-DF2 made the structures and vibrations, from starts that learned potentials proposed, and r²SCAN+rVV10, optB88-vdW and RPBE are single points on those structures. optB88-vdW is close kin to rev-vdW-DF2, so their agreement shows little, and RPBE has no dispersion, so it binds large fragments too weakly. A star marks what is adsorbed. Each fragment is alone in its cell on a clean face, where a film that grows is crowded and rough. Energies are electronic, with no zero-point energy unless they say so. The slab is Al32Ni32, with its lowest 32 atoms held, in a cell of 0.94 nm² by 25 Å, with a dipole correction. Its k-mesh is 2×2 shifted for structures and 3×3 for energies, which are extrapolated from a Gaussian smearing of 0.2 eV. Each energy had a search for lower electronic states. rev-vdW-DF2's also tested for a magnet, and the other methods have spin only where it found one. Free molecules and solids were relaxed in rev-vdW-DF2 too, in cells and meshes of their own, and each method has one cutoff for them and the slab. Atoms count as bonded within 1.22 times the sum of their covalent radii plus 0.1 Å, and hollows of different stacking aren't told apart. Wavenumbers are with the slab held still, so by the reduced mass the stretch of a bond to one of its atoms is too low, by up to about half where that atom is much the lighter.", "search": "The learned potential PET-MAD relaxed 40 starts, which were made by docking it at random sites. It then tried 16 changes to the lowest. Another learned potential relaxed 48 more starts. DFT relaxed 5 of the proposed structures.", "known_errors": ["Against 9 binding energies of H, O and small molecules on Ru, Rh and Ir, derived from measurements, the mean absolute error was 0.33 eV (29% of the mean size) in rev-vdW-DF2, 0.49 (43%) in r²SCAN+rVV10, 0.33 (29%) in optB88-vdW and 0.29 (25%) in RPBE. In rev-vdW-DF2, all of them were too strong. RPBE's error is mostly that of NH₃ and two alkanes, which it binds too weakly or not at all. In rev-vdW-DF2, 7 differences between them of over 0.2 eV (0.61 on average) were 25% off, and 100% had the right sign. So rev-vdW-DF2 missed our pass mark (0.2 eV and 25%, with differences under 50% off and 85% right in sign). Trends between faces are barely tested. No measured case had a halogen, a precursor or a large ligand, or was on Mo or a compound.", "A random 75 early fragments were searched again, about three times as hard and from another seed. In rev-vdW-DF2 that found a state over 0.1 eV lower (3% of a mean formation energy) in 6 of them, by at most 0.8 eV. The larger ones among them had had about 50 to 65 starts on PET-MAD, where later ones have 112."], "adsorption_energy_eV": {"reaction": "N2(g) → N2*", "rev-vdW-DF2": -0.16, "r²SCAN+rVV10": -0.24, "optB88-vdW": -0.15, "RPBE": 0.22, "range": "0.46 eV, 239% of their mean size (0.09 eV without RPBE)", "signs": "differ, but only by RPBE's"}, "formation_energy_eV": {"reaction": "2 NH3(g) → N2* + 3 H2(g)", "rev-vdW-DF2": 1.53, "r²SCAN+rVV10": 1.74, "optB88-vdW": 1.4, "RPBE": 1.83, "range": "0.43 eV, 26% of their mean size (0.34 eV without RPBE)", "signs": "agree"}, "desorption": {"about": "Whole, by detailed balance with an ideal gas, assuming that every collision sticks with no barrier, on 15 sites a nm². It may react sooner. The adsorbate's atoms vibrate harmonically on a rigid slab, with imaginary modes and those under 50 cm⁻¹ raised to that, which understates the entropy of what is loosely bound.", "°C": [200, 300, 400], "rev-vdW-DF2_zero_point_change_on_adsorbing_eV": 0.05, "free_energy_of_adsorption_at_10_Pa_eV": {"r²SCAN+rVV10": [0.85, 1.07, 1.28]}, "log10_rate_constant_per_s": {"r²SCAN+rVV10": [13.2, 13.5, 13.7]}, "unbound_at_this_structure_or_too_weakly_bound_for_a_rate_in": ["rev-vdW-DF2", "optB88-vdW", "RPBE"]}, "in_rev-vdW-DF2": {"bonded": "N to 1 Ni", "bonds_to_the_slab_Å": {"N2–Ni(s)": [1.85]}, "own_bonds_Å": {"N1–N2": 1.12}, "bader_charge_e": -0.23, "bader_charges_e": {"N1": 0.04, "N2": -0.27}, "work_function_eV": {"clean": 4.89, "with_it": 4.9}, "d_band_centre_of_the_bonded_atoms_when_clean_eV": -1.53, "largest_move_of_a_slab_atom_Å": 0.27, "wavenumbers_cm-1": "66 69 292 316 318 2159", "poses_and_their_eV_above_it_on_the_structures_mesh": [["N to 1 Ni", 0.0], ["no bond to the slab", 0.09]], "structure_Å": "N1 0.00 0.00 3.06; N2 0.00 0.00 1.94; Ni(s) 0.00 0.01 0.09"}, "run_times": ["a search for a fragment's poses with the learned potential PET-MAD (66 atoms): 144 s on 16 vCPUs (AMD EPYC).", "relaxations with a learned potential, and not DFT (66 atoms): 4 s on one shared H100.", "rev-vdW-DF2 relaxation of a slab, 6 runs (64 to 66 atoms): 23 to 97 s each on 16 vCPUs (AMD EPYC).", "rev-vdW-DF2 single point on a slab, with a search for lower electronic states, 4 runs (64 to 66 atoms): 12 to 228 s each on 16 vCPUs (AMD EPYC).", "r²SCAN+rVV10 single point on a slab, with a search for lower electronic states, 2 runs (64 to 66 atoms): 68 to 129 s each on 16 vCPUs (AMD EPYC).", "optB88-vdW single point on a slab, with a search for lower electronic states, 2 runs (64 to 66 atoms): 25 to 41 s each on 16 vCPUs (AMD EPYC).", "RPBE single point on a slab, with a search for lower electronic states, 2 runs (64 to 66 atoms): 17 to 29 s each on 16 vCPUs (AMD EPYC).", "rev-vdW-DF2 force constants of an adsorbate by finite differences in the DFT code (66 atoms): 130 s on 16 vCPUs (AMD EPYC)."]}